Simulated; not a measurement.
{"formula": "CaMg2N2", "space_group": "P-3m1", "property": "shifts of the vibrations at Γ with pressure", "method": {"name": "harmonic modes at Γ, from force constants by perturbation theory in r²SCAN, in cells with 2% less and more volume, with the shape and atoms relaxed", "program": "The DFT code, with our own scripts for the modes and their slopes", "known_error": "In our tests on 14 insulators without moments, half of 62 measured slopes, all under 10 cm⁻¹ per GPa, were met within 0.4, and nine in ten within 1.1."}, "notes": ["A Grüneisen parameter is −d ln ν/d ln V, and a slope is that times the frequency over the bulk modulus, both at zero pressure and 0 K.", "Polar modes are taken at their transverse frequencies.", "In our tests, two codes' Grüneisen parameters differed by up to 0.15 for lines above 170 cm⁻¹, and mostly by up to 0.4 for those from 90 to 150, and none under 90 was compared.", "The remaining notes are on the crystal's structure and ground state.", "The gap in r²SCAN is typically 20 to 30% too narrow, by our tests."], "values": {"highest_mode_slope_cm-1_per_GPa": 4.0, "highest_mode_gruneisen_parameter": 0.86, "least_gruneisen_parameter_of_modes_from_50_cm-1": 0.81, "modes": [{"frequency_cm-1": 188, "symmetry": "Eu", "allowed_in": "infrared", "gruneisen_parameter": 2.14, "slope_cm-1_per_GPa": 3.7, "kinetic_energy_and_motion": "Ca 66%, Mg 22%"}, {"frequency_cm-1": 265, "symmetry": "A2u", "allowed_in": "infrared", "gruneisen_parameter": 2.96, "slope_cm-1_per_GPa": 7.1, "kinetic_energy_and_motion": "N 64%, Ca 36%"}, {"frequency_cm-1": 282, "symmetry": "Eg", "allowed_in": "Raman", "gruneisen_parameter": 0.84, "slope_cm-1_per_GPa": 2.1, "kinetic_energy_and_motion": "Mg 62%, N 38%"}, {"frequency_cm-1": 345, "symmetry": "A1g", "allowed_in": "Raman", "gruneisen_parameter": 1.69, "slope_cm-1_per_GPa": 5.3, "kinetic_energy_and_motion": "Mg 77%, N 23%; stretches Mg–N"}, {"frequency_cm-1": 404, "symmetry": "A2u", "allowed_in": "infrared", "gruneisen_parameter": 0.81, "slope_cm-1_per_GPa": 3.0, "kinetic_energy_and_motion": "Mg 58%, Ca 30%"}, {"frequency_cm-1": 477, "symmetry": "Eu", "allowed_in": "infrared", "gruneisen_parameter": 1.51, "slope_cm-1_per_GPa": 6.5, "kinetic_energy_and_motion": "N 64%, Mg 36%; stretches Mg–N"}, {"frequency_cm-1": 480, "symmetry": "Eg", "allowed_in": "Raman", "gruneisen_parameter": 1.6, "slope_cm-1_per_GPa": 7.0, "kinetic_energy_and_motion": "N 62%, Mg 38%; stretches Mg–N"}, {"frequency_cm-1": 517, "symmetry": "A1g", "allowed_in": "Raman", "gruneisen_parameter": 0.86, "slope_cm-1_per_GPa": 4.0, "kinetic_energy_and_motion": "N 77%, Mg 23%"}], "bulk_modulus_GPa": 110, "percent_change_of_axes_for_1_percent_of_volume": {"a": 0.29, "c": 0.41}}, "structure": {"cell": {"a": 3.53, "c": 6.056}, "sites": [["Ca", "1a", 0, 0, 0], ["Mg", "2d", "1/3", "2/3", 0.3598], ["N", "2d", "1/3", "2/3", 0.7331]], "relaxed_in": "r²SCAN", "starting_structure": "a calculated one from the Materials Project"}, "ground_state": {"method": "r²SCAN", "program": "dft", "energy_above_hull_meV_per_atom": 0, "magnetic_order": "none"}, "notes_on_the_results": {"notes": ["A separate calculation of its harmonic spectrum, by frozen waves, found no imaginary mode at its own wavevectors."]}, "run_times": {"this_property": ["r²SCAN relaxation in a fixed cell, 5 runs (5 atoms, 648 k-points): from 5 s (1 step) to 15 s (4 steps) on 4 vCPUs (AMD EPYC), summing to 53 s.", "r²SCAN DFPT Γ-point phonons with their ground state, 3 runs (5 atoms, 288 k-points): 8 to 24 s each on 16 vCPUs (AMD EPYC), summing to 41 s.", "Together these used 14 vCPU-minutes."]}}